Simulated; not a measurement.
{"formula": "Ni2RhPt8", "space_group": "C2/m", "property": "magnetic ground state among collinear orders", "method": {"name": "r²SCAN", "program": "dft", "known_error": "On metals of V to Ni other than oxides and halides in our tests, it told rightly whether a magnet has a net moment or is an antiferromagnet in 82 of 96, made strong magnets' net moments 14% too large on average, and gave moments to 13 of 22 that have no magnetic order. Its competing phases and elements may have used any of our builds. Put on one zero, their energies agreed within 0.13 meV per atom in nine of ten, but about one magnetic run in fifty ended in another state."}, "notes": ["The moments are spins alone, and a site's is that within a sphere whose radius is about 0.4 of its atom's shortest bond.", "A label such as Pt1 counts that element's sites, in the structure's order.", "The values with spin–orbit coupling rest on a further run, with no atom moved and the spins started along c. All the others leave it out.", "Moments that are too large can reverse the polarisation's sign, as they do in iron.", "In our tests r²SCAN made most magnetic metals' net moments too large, a few by over half. A weak moment can be several times too large, and even a large one may not be real.", "The magnetic orders were compared without spin–orbit coupling, which is strong on Rh, and can change which is lowest."], "caution": "Some of these results are doubtful; see the notes after them.", "structure": {"cell": {"a": 13.901, "b": 3.873, "c": 6.154, "beta": 105.91}, "sites": [["Ni", "4i", 0.2739, 0, 0.3647], ["Rh", "2a", 0, 0, 0], ["Pt", "4i", 0.0987, 0, 0.4561], ["Pt", "4i", 0.1823, 0, 0.9161], ["Pt", "4i", 0.3591, 0, 0.8056], ["Pt", "4i", 0.4513, 0, 0.2734]], "relaxed_in": "r²SCAN", "starting_structure": "a calculated one from the Alexandria database"}, "values": {"magnetic_order": "ferromagnetic", "kind_of_order_is_decided_in_this_method": true, "net_moment_μB_per_formula_unit": 5.34, "magnetisation_T": 0.39, "site_moments_μB": {"Ni": 1.11, "Rh": 0.8, "Pt1": 0.35, "Pt2": 0.28, "Pt3": 0.37, "Pt4": 0.28}, "spin_polarisation_at_fermi_level_percent": -22, "with_spin_orbit": {"sizes_of_spin_moments_μB": {"Ni": 1.06, "Rh": 0.72, "Pt": 0.29}, "net_spin_moment_μB_per_formula_unit": 4.92}, "without_it_on_the_same_k_points": {"sizes_of_spin_moments_μB": {"Ni": 1.11, "Rh": 0.85, "Pt": 0.34}, "net_spin_moment_μB_per_formula_unit": 5.52}, "list_of_orders": [{"order": "parallel spins", "energy_meV_per_magnetic_atom": 0}, {"order": "spins opposed in none of the Ni–Ni pairs at 2.75 Å, none of the Ni–Rh pairs at 3.85 Å and all at 4.75 Å (0.2 μB on Rh)", "energy_meV_per_magnetic_atom": 36}, {"order": "spins opposed in all of the Ni–Ni pairs at 2.75 Å, all of the Ni–Rh pairs at 3.85 Å and none at 4.75 Å", "energy_meV_per_magnetic_atom": 36}]}, "ground_state": {"method": "r²SCAN", "program": "dft", "energy_above_hull_meV_per_atom": 18}, "notes_on_the_results": {"notes": ["By their coarse meshes of k-points, the list's energies can be several meV off.", "The polarisation is averaged over about 0.1 eV, and is negative since it favours the minority spin.", "This is the lowest state found from 16 collinear starts. The list's distances and energies, per Ni or Rh atom, are from rougher runs with fewer k-points, on the structure relaxed from parallel spins. With the two compared states relaxed and with the full k-points, the best other state lies 34 meV per Ni or Rh atom higher. The list leaves out further states, from +38 up."]}}